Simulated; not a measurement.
{"formula": "LaSc5Zn4", "space_group": "P4/mmm", "property": "vacancy", "of": {"defect": "Zn vacancy", "site": ["Zn", "2g", 0, 0, 0.4105], "charge": 0}, "method": {"name": "r²SCAN supercell, relaxed in a fixed cell", "program": "dft", "known_error": "In 25 pure metals the vacancy's energy was 0.3 eV from the measured one on average and up to 1.1 eV off; no alloy or metallic compound was checked, and of magnetic compounds only two oxides, whose O vacancies were 0.3 and 0.9 eV too high."}, "notes": ["It is in a supercell of 80 atoms that repeats every 9.5 Å.", "In the compound the chemical potential of Zn is at most its element's, and wherever it is lower, the vacancy costs less by as much.", "An element's sites are numbered in the order in which the structure lists them."], "caution": "Some of these results are doubtful; see the notes after them.", "values": {"formation_energy_with_its_atom_put_in_its_element_eV": 1.72, "the_same_with_no_atom_moved_eV": 1.78, "element_as": "hcp Zn (space group P6_3/mmc)", "change_of_net_moment_muB": null}, "structure": {"cell": {"a": 3.35, "c": 18.63}, "sites": [["La", "1a", 0, 0, 0], ["Sc", "1d", 0.5, 0.5, 0.5], ["Sc", "2h", 0.5, 0.5, 0.1457], ["Sc", "2h", 0.5, 0.5, 0.3223], ["Zn", "2g", 0, 0, 0.2327], ["Zn", "2g", 0, 0, 0.4105]], "relaxed_in": "r²SCAN", "starting_structure": "a calculated one from the Alexandria database"}, "ground_state": {"method": "r²SCAN", "program": "dft", "energy_above_hull_meV_per_atom": 32, "magnetic_order": "none"}, "notes_on_the_results": {"notes": ["Of the sites that DFT relaxed, the cheapest is Zn2.", "Relaxing moves the nearest atoms: 8 Sc by 0.05 Å inwards; 6 Zn by 0.03 Å outwards on average.", "A learned potential (PET-OMat) gave DFT its first guesses, and found no other low minimum by pushing the atoms around this vacancy. Also relaxed: Zn1, 0.01 eV higher (its largest move is La's 0.11 Å).", "It came out with a moment of 0.5 μB, which isn't settled, since r²SCAN gives false moments to some non-magnetic metals."]}, "run_times": {"this_property": ["The learned potential PET-OMat, relaxations of a supercell with a vacancy (79 atoms, 2 defect positions): 32 s on 16 vCPUs (Intel Xeon).", "r²SCAN relaxation in a fixed cell, 5 runs (8 k-points): from 35 s (80 atoms, 4 steps) to 2.5 min (79 atoms, spin-polarised, 4 steps) on 16 vCPUs (AMD EPYC), summing to 6.8 min.", "r²SCAN single point, 8 runs (79 atoms, spin-polarised): from 2.4 min (8 k-points) to 27 min (100 k-points) on 16 vCPUs (AMD EPYC), summing to 63 min.", "r²SCAN single point, 2 runs (10 atoms): 7 s (64 k-points) and 23 s (800 k-points) on 4 vCPUs (AMD EPYC).", "Together these used 19 vCPU-hours.", "Its runs, timed or not, include those on the perfect crystal, but not any shared ones behind its element's energy."]}}